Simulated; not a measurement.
{"formula": "Mg2Ni2Sn", "space_group": "Immm", "property": "optical response and colour of a metal", "method": {"name": "r²SCAN", "program": "dft", "known_error": "In our tests on 21 metals, its reflectance near 633 nm missed the measured one by 4 percentage points in the median, but by 19 to 28 in copper, TiN and AuAl₂, and in an earlier test by 38 in VN."}, "notes": ["The spectrum is that of independent particles, without local fields or spin–orbit coupling. The free electrons' damping isn't calculated, but taken as 0.1 eV. The transitions between bands are smeared by 0.1 eV, and their lifetimes, which would smooth peaks and dips, are left out.", "A reflectance is a flat surface's at normal incidence, and the colour is that of its mirror reflection in daylight. They and ε are means over polarisations. The film is free-standing and has that mean ε, and the sunlight is AM1.5G. The sphere is far smaller than the wavelength, and a value for a range is a mean over photon energy. The dip is the lowest clear local minimum from 390 to 750 nm, and its place is only rough.", "The lowest plasmon is taken as the first energy at which ε₁ rises through zero with an ε₂ under 2, or under 5 if that zero is sharp. The strongest peak of energy loss can lie far higher. Over 8 eV ε₁ often grazes zero, so the plasmon can be many eV wide, and another zero could have counted. Its energy hasn't been tested against measurement."], "values": {"unscreened_plasma_energy_of_free_electrons_eV": 5.28, "least_unscreened_plasma_energy_over_polarisations_eV": 4.06, "polarisation_of_plasmon_and_onset": "along a", "lowest_plasmon_eV": 14.28, "interband_onset_eV": null, "reflectance_percent": {"450 nm": 51, "550 nm": 50, "633 nm": 54, "650 nm": 55}, "permittivity_at_633_nm": {"ε1": -1.3, "ε2": 14}, "dip_in_reflectance": {"wavelength_nm": 510, "reflectance_percent": 48}, "interband_ε2": {"0.5 eV": 81, "0.75 eV": 19, "1 eV": 15, "1.25 eV": 21, "1.5 eV": 16, "2 eV": 14, "3 eV": 17, "5 eV": 6.5}, "plasmonic_quality_−ε1/ε2_at_633_nm": 0.09, "colour_CIELAB": {"L*": 76, "a*": 4, "b*": 0, "C*": 4}, "sunlight_absorbed_by_an_opaque_piece_percent": 40, "daylight_through_a_10_nm_film_percent": 31, "width_of_hyperbolic_range_eV": 0.0, "absorption_of_a_small_sphere_in_water_um2_per_um3": {"400 to 700 nm": 17, "700 to 1350 nm": 6.3}, "mean_interband_ε2_from_800_to_2500_nm": 24}, "structure": {"cell": {"a": 4.129, "b": 5.207, "c": 7.695}, "sites": [["Mg", "4i", 0, 0, 0.3045], ["Ni", "4g", 0, 0.2726, 0], ["Sn", "2b", 0, 0.5, 0.5]], "relaxed_in": "r²SCAN", "starting_structure": "a calculated one from the Alexandria database"}, "ground_state": {"method": "r²SCAN", "program": "dft", "energy_above_hull_meV_per_atom": 53, "magnetic_order": "none"}, "notes_on_the_results": {"notes": ["The free electrons' plasma energy is 5.28 eV (6.9 along a, 4.1 along b and 4.4 along c). The plasmon is given for light polarised along a, where the crystal conducts best. That polarisation's ε₁ first rises through zero at 2.57 eV, but with an ε₂ of 11 that is too damped to count as a plasmon. The lowest zero that is sharp, or has little loss, is the plasmon at 14.28 eV.", "Up to 8 eV, the mean ε₂ of the transitions between bands has local peaks of 22 at 1.2 eV and 17 at 2.9 eV. For light polarised along a, the ε₂ of the transitions between bands is already over 1 at 0.3 eV, the lowest energy that is looked at, so no onset is given. A clear window, in which it stays under 1 just above the plasmon, is looked for only where the plasmon lies under 5 eV.", "At 633 nm, by axis, ε is −9.3 + 10i along a, 6.7 + 16i along b and −1.3 + 16i along c. Depending on the polarisation, it reflects 66% along a, 45% along b and 52% along c, a contrast of 21 points.", "The absorption of a small sphere of it in water has no strong, clear peak between 0.5 and 5 eV, but rises to 84 μm² per μm³ by 5 eV. The sphere's plasmon needs ε₁ near −3.5 and a small ε₂.", "From 1.44 eV to 2.97 eV, ε₁ is negative for one polarisation and positive for another, and that is the widest of several such stretches. But to count as hyperbolic it has to be larger in size than ε₂ in both, and no such range is 0.05 eV wide. Within that stretch it comes nearest at 2.24 eV, where ε is −4.6 + 9.3i along a, 7.0 + 15i along b and −1.6 + 16i along c."]}, "run_times": {"this_property": ["r²SCAN single point with independent-particle optics (5 atoms, 756 k-points, 378-point k-mesh for the optics, 72 bands, k·p interpolation between the k-points): 66 s on 4 vCPUs (AMD EPYC)."]}}